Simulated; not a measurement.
{"formula": "CsErZnSe3", "space_group": "Cmcm", "property": "self-trapping of a carrier as a small polaron", "of": {"carrier": "hole"}, "method": {"name": "r²SCAN+rVV10 supercell at one k-point, searched from several distortions in PBEsol, with the carrier's self-interaction avoided by taking its energy from an orbital of the distorted, neutral cell and its forces from a run with a twentieth of it, and corrected for the cell's size", "program": "VASP 6.6.1, with our DFT code for the permittivities, and pydefect 0.10.1 for the correction", "known_error": "In 34 cases in oxides and halides, of which only three were free holes, it agreed with measurement on whether a carrier traps itself."}, "notes": ["The remaining notes are on the crystal's structure and ground state.", "Er is calculated as trivalent, with its 4f electrons held in the core, so their moment and levels are left out. Its PAW file is pslibrary's, regenerated with an added f projector that was set by agreement with VASP.", "The gap in r²SCAN+rVV10 is usually too narrow, but the 4f levels that are left out, above all Pr's and Tb's, can really lie inside a wide gap, and make the real one narrower still."], "values": {"trapping_energy_eV": 0.0}, "structure": {"cell": {"a": 4.092, "b": 15.799, "c": 10.8}, "sites": [["Cs", "4c", 0, 0.2587, 0.25], ["Er", "4a", 0, 0, 0], ["Zn", "4c", 0, 0.5407, 0.25], ["Se", "4c", 0, 0.946, 0.25], ["Se", "8f", 0, 0.3817, 0.5564]], "relaxed_in": "r²SCAN+rVV10", "starting_structure": "a measured one from the Crystallography Open Database"}, "ground_state": {"method": "r²SCAN+rVV10", "program": "our DFT code", "energy_above_hull_meV_per_atom": 0, "magnetic_order_without_4f_moments": "none"}, "notes_on_the_results": {"notes": ["The supercell has 48 atoms, and its images lie 10.0 Å apart. In that cell, at one mean-value k-point, away from Γ, VASP relaxed five starting distortions with PBEsol, and then with r²SCAN+rVV10 the lowest that stayed localised and the likeliest that didn't. In r²SCAN+rVV10, at that k-point, the undistorted cell's highest filled orbital is 86% on Se and 10% on Er, counting only what lies within spheres about the atoms. The hole's level is the energy of the highest filled orbital of the distorted, neutral cell.", "A localised hole is only metastable, and costs 0.08 eV more than a free one at the valence-band top. So the trapping energy is given as 0, though that cost is within this method's error. Its level lies 0.62 eV above that edge, and the distortion costs 0.70 eV.", "The carrier is shared by two Se, which close from 3.95 to 3.47 Å and hold 35% of its orbital each.", "These energies already include pydefect's correction for the cell's small size, mostly for the ions' polarisation beyond it. It lowers the hole's energy by 0.18 eV and deepens its level by 0.35 eV, but those parts depend on the supercell, and only the totals belong to the crystal. The correction uses a high-frequency permittivity of 4.2 to 5.5 by axis, and a static permittivity of 6.7 to 12.3 by axis.", "A starting distortion around a single atom was calculated for Se, and for no other element. The 4f shell of Er is frozen, so the hole can't go into it here. If it does in the real crystal, it is trapped more deeply."]}, "run_times": {"this_property": ["Our DFT code, r²SCAN single point, 2 runs (12 atoms): 16 s (48 k-points) and 25 s (120 k-points) on 4 vCPUs (Intel Xeon).", "Our DFT code, r²SCAN single point with band energies (12 atoms, 48 k-points, bands at 49 k-points): 9 s on 16 vCPUs (AMD EPYC).", "Our DFT code, r²SCAN single point with band energies (12 atoms, 48 k-points, bands at 8 k-points): 17 s on 4 vCPUs (Intel Xeon).", "Our DFT code, r²SCAN DFPT Γ-point phonons, permittivity and Born charges with their ground state (12 atoms, 81 k-points, 768-point k-mesh for the field's response in a reduced basis): 32 min on 16 vCPUs (Intel Xeon).", "pydefect, finite-size charge corrections, 6 runs: 2 to 3 s each on 4 vCPUs (AMD EPYC), summing to 15 s."]}}